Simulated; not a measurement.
{"fragment": "Al(CH3)", "formula": "AlCH3", "covered_by": "Al(CH3)*, 7 in the cell, or 7.7 a nm²", "face": "CoAl(110)", "about": "Part of a network of reactions for the thermal atomic layer deposition of CoAl on itself. The slab was cut from the crystal at rev-vdW-DF2's lattice (a = 2.839 Å), and is 6.2 Å thick, with its lowest 50% of atoms held and Al and Co outermost. It's the face that NiAl and RhAl have lowest in rev-vdW-DF2, and its surface energy is 5% above that of CoAl's own lowest, (210), at the middle of the film's range of chemical potentials. In rev-vdW-DF2's tests of this slab with Cl, CO and an adatom, a finer k-mesh than the energies' moved an energy of adsorption by up to 0.02 eV (0.8%), a wider cell (where the site was the same) by 0.006 eV (0.3%), and more held layers by 0.04 eV (1.9%), where the percentages are of those energies' mean size. The clean slab has no moment in rev-vdW-DF2, but r²SCAN+rVV10 has a magnetic state that is 41 meV an atom lower, which isn't used.", "method": "Plane-wave PAW DFT in our DFT code. rev-vdW-DF2 made the structures and vibrations, from starts that learned potentials proposed, and r²SCAN+rVV10, optB88-vdW and RPBE are single points on those structures. optB88-vdW is close kin to rev-vdW-DF2, so their agreement shows little. RPBE has no dispersion, so it binds large fragments too weakly, to the slab and to each other. A star marks what is adsorbed. Energies are electronic, with no zero-point energy unless they say so. PET-MAD ran with D3 dispersion. The slab is Al32Co32, with its lowest 32 atoms held, in a cell of 0.91 nm² by 25 Å, with a dipole correction. Its k-mesh is 2×2 shifted for structures and 3×3 shifted for energies, which are extrapolated from a Gaussian smearing of 0.2 eV. Each energy had a search for lower electronic states. rev-vdW-DF2's also tested for a magnet, and the other methods have spin only where it found one. In a bond or a structure the slab's atoms are marked (s) and the layer's (l), and z is from the slab's highest atom under the layer alone. Atoms count as bonded within 1.22 times the sum of their covalent radii plus 0.1 Å, and hollows of different stacking aren't told apart. Wavenumbers are with the slab held still, so by the reduced mass the stretch of a bond to one of its atoms is too low, by up to about half where that atom is much the lighter. The layer is held still too, so the stretch of a heavy atom's bond to one of its light atoms can be several times too low. The layer's copies are spectators, and whatever the equation names is added to them. Every structure has that same count, which stay whole on the slab but are arranged anew, and its energy is taken against the layer alone, as its own search arranged it, which needn't be the lowest way. What is added can squeeze the spectators into the rest of a small cell, which can cost more than on a wide face at this coverage. Only a metal atom that is added, bare or in a complex, may bond to spectators, and not if one of its ligands is their like. Any other bond to one counts as another species, and so as another step. Whether such a layer would form, or last at a process's temperature, isn't tested here.", "the_layer_alone_in_rev-vdW-DF2": {"copies_by_their_bonds": {"Al to 2 Al and 2 Co": 7}, "contacts_of_bonding_length_between_copies": {"Al–Al": 6}}, "known_errors": ["Against 9 binding energies of H, O and small molecules on Ru, Rh and Ir, derived from measurements, the mean absolute error was 0.33 eV (29% of the mean size) in rev-vdW-DF2, 0.49 (43%) in r²SCAN+rVV10, 0.33 (29%) in optB88-vdW and 0.29 (25%) in RPBE. In rev-vdW-DF2, all of them were too strong. RPBE's error is mostly that of NH₃ and two alkanes, which it binds too weakly or not at all. In rev-vdW-DF2, 7 differences between them of over 0.2 eV (0.61 on average) were 25% off, and 100% had the right sign. So rev-vdW-DF2 missed our pass mark (0.2 eV and 25%, with differences under 50% off and 85% right in sign). Trends between faces are barely tested. No measured case had a halogen, a precursor or a large ligand, or was on Mo or a compound.", "In all 26 whole reactions that were checked against tabulated enthalpies (of metal halides, carbonyls and RuO₄), all four methods put the way from the gaseous precursor to the film too far uphill, by a mean 1.6 to 1.9 eV a molecule (47% to 57% of the mean size). Their spread doesn't show this error, and how it's shared among the steps is unknown.", "That check is of clean faces. Among spectators only two values were checked, water's binding among O on Ru and CO's barrier to burning among O on Rh (with 0.44 of a layer, against the measured 0.5), and the mean absolute error was 0.18 eV (20% of the mean size) in rev-vdW-DF2, 0.33 (37%) in r²SCAN+rVV10, 0.18 (21%) in optB88-vdW and 0.27 (30%) in RPBE. These are too few for a pass.", "A lower arrangement may exist. A fragment that is no step's reactant has seldom had such a start.", "Of 161 random states and tops on covered faces, a search twice as long from another seed found one lower by over 0.1 eV for 29 (18%), by 1.12 eV at most, and only a higher one for 25. It found one for 1 of the 2 that had none.", "In 14 random cases with no spin in the narrower cells, VASP's r²SCAN+rVV10 gave the saddles' heights over their two ends within 0.008 eV of this program's on average (1.0% of their mean size), and 0.04 eV at worst."], "search": "The learned potential PET-MAD relaxed 64 starts, and then 32 changes to the lowest. Some were set aside, as it bonded to a spectator (1 start). Another learned potential relaxed the lowest again. DFT relaxed 1 of the proposed structures.", "reaction": "Al(solid) + CH4(g) → Al(CH3)* + 0.5 H2(g)", "its_energy_eV": {"covered": {"rev-vdW-DF2": -0.03, "r²SCAN+rVV10": -0.16, "optB88-vdW": -0.08, "RPBE": 0.91, "range": "1.07 eV, 363% of their mean size (0.13 eV without RPBE)", "signs": "differ, but only by RPBE's"}, "clean": {"rev-vdW-DF2": -0.93, "r²SCAN+rVV10": -1.01, "optB88-vdW": -1.01, "RPBE": -0.63}}, "rise_from_the_clean_face_eV": {"rev-vdW-DF2": 0.91, "r²SCAN+rVV10": 0.85, "optB88-vdW": 0.93, "RPBE": 1.54, "range": "0.69 eV, 65% of their mean size (0.08 eV without RPBE)", "signs": "agree"}, "in_rev-vdW-DF2": {"bonded": "Al to 2 Al and 2 Co; Al to a spectator's Al (×2)", "bonded_on_the_clean_face": "Al to 2 Al and 2 Co", "bonds_to_the_slab_Å": {"Al1–Co(s)": [2.35, 2.35], "Al1–Al(s)": [2.72, 2.92]}, "own_bonds_Å": {"Al1–C2": 1.98, "C2–H3": 1.1, "C2–H4": 1.1, "C2–H5": 1.1}, "bader_charge_e": 0.98, "bader_charges_e": {"Al1": 1.7, "C2": -0.71, "H3": 0.01, "H4": -0.01, "H5": -0.01}, "work_function_eV": {"the_layer_alone": 4.14, "with_it": 4.13}, "wavenumbers_cm-1": "160 180 233 258 259 270 584 612 637 1160 1396 1397 2966 3037 3060", "to_the_nearest_spectators_Å": ["Al1–Al(l) 2.86", "Al1–Al(l) 2.86", "H5–H(l) 1.86", "H4–H(l) 1.86"], "structure_Å": "Al1 0.00 0.00 1.83; C2 0.45 -0.32 3.74; H3 -0.25 0.18 4.42; H4 1.45 0.06 3.98; H5 0.43 -1.39 3.98; Al(s) -1.75 1.24 -0.14; Al(s) 1.52 -1.08 -0.14; Co(s) -0.95 -1.06 -0.04; Co(s) 0.68 1.25 -0.04; Al(l) 1.38 2.50 1.84; Al(l) -1.90 -2.14 1.84; H(l) 1.06 -3.14 4.05; H(l) 3.31 0.05 4.05"}, "run_times": ["a search for a fragment's layers with the learned potential PET-MAD (119 atoms): 3,109 s on 16 vCPUs (AMD EPYC).", "anneals by molecular dynamics, and relaxations with a learned potential, and not DFT, 2 runs (99 to 104 atoms): 102 to 130 s each on one shared H100.", "relaxations with a learned potential, and not DFT, 3 runs (99 to 104 atoms): 1 to 5 s each on one shared H100.", "rev-vdW-DF2 relaxation of a slab in our DFT code, 5 runs (99 to 104 atoms): 52 to 176 s each on 16 vCPUs (AMD EPYC, Intel Xeon).", "rev-vdW-DF2 single point on a slab in our DFT code, with a search for lower electronic states, 4 runs (99 to 104 atoms): 28 to 713 s each on 16 vCPUs (AMD EPYC).", "a search for a fragment's poses with the learned potential PET-MAD (69 atoms): 191 s on 16 vCPUs (AMD EPYC).", "a search for a fragment's poses among spectators with the learned potential PET-MAD (104 atoms): 387 s on 16 vCPUs (AMD EPYC).", "r²SCAN+rVV10 single point on a slab in our DFT code, with a search for lower electronic states, 2 runs (99 to 104 atoms): 118 to 122 s each on 16 vCPUs (AMD EPYC).", "optB88-vdW single point on a slab in our DFT code, with a search for lower electronic states, 2 runs (99 to 104 atoms): 41 to 132 s each on 16 vCPUs (AMD EPYC, Intel Xeon).", "RPBE single point on a slab in our DFT code, with a search for lower electronic states, 2 runs (99 to 104 atoms): 25 to 35 s each on 16 vCPUs (AMD EPYC, Intel Xeon).", "rev-vdW-DF2 force constants of an adsorbate by finite differences in our DFT code (104 atoms): 453 s on 16 vCPUs (AMD EPYC)."]}